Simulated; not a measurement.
{"formula": "TlSO3F", "space_group": "Pnma", "property": "orbital make-up of the electronic states", "method": {"name": "r²SCAN, with Löwdin's projections of the states", "program": "our DFT code", "known_error": "In our tests on 61 crystals, our DFT code and VASP agreed within 0.05 eV on a centre and 1 point on a share nine times in ten, but another choice of orbitals often changes a share by 10 to 60% of itself, and typically moves a centre by 0.1 eV, or by 0.3 for an early metal's d and 0.7 for a metal's p."}, "notes": ["Our DFT code projects the states on free atoms' orbitals, made orthogonal by Löwdin's method, and our own script averages over energy, so counts and shares are approximate.", "A shell's centre is the mean energy of the middle 80% of its filled states, over all its element's atoms, and its marks are the means around their 10% and 90% points. Its count includes its share of the bonds, so a formally empty shell has one too.", "What a shell has below the lowest energy that is counted, as in the 2s bands of N, O and F, is left out, so its count can be short.", "Energies are from the valence-band top, and states are counted down to −12 eV, or −17 for Tl 6s. A shell may have gaps between its marks, so its centre is a mean and needn't be a level. Weight in a distant band can pull a mark far out, and the centre too.", "The shares of the highest filled and the lowest empty state are means over any states that are degenerate with them. Those within 0.3 eV can differ, since a flatter band nearby can outweigh that state.", "The rest of the states lies in shells that aren't named, such as most elements' outer s, or in no orbital, as between the atoms.", "These states are calculated without spin–orbit coupling, which would split Tl 6p.", "The remaining notes are on the crystal's structure and ground state.", "The gap in r²SCAN is typically 20 to 30% too narrow, by our tests.", "With spin–orbit coupling a gap in r²SCAN is usually too narrow, so it needn't be nearer the real one than the gap without."], "structure": {"cell": {"a": 5.222, "b": 5.533, "c": 13.461}, "sites": [["Tl", "4c", 0.0462, 0.25, 0.133], ["S", "4c", 0.4187, 0.25, 0.8722], ["O", "4c", 0.164, 0.25, 0.9151], ["O", "8d", 0.0097, 0.5284, 0.3228], ["F", "4c", 0.1006, 0.25, 0.5311]], "relaxed_in": "r²SCAN", "starting_structure": "a calculated one from the Materials Project"}, "values": {"filled_shells": {"Tl 6s": {"electrons_per_atom": 1.9, "centre_eV": -1.59, "lower_mark_eV": -4.2, "upper_mark_eV": -0.3}, "Tl 6p": {"electrons_per_atom": 0.4, "centre_eV": -3.97, "lower_mark_eV": -8.1, "upper_mark_eV": -1.1}, "S 3p": {"electrons_per_atom": 1.3, "centre_eV": -6.02, "lower_mark_eV": -8.7, "upper_mark_eV": -2.8}, "O 2p": {"electrons_per_atom": 4.8, "centre_eV": -2.66, "lower_mark_eV": -6.3, "upper_mark_eV": -0.3}, "F 2p": {"electrons_per_atom": 5.5, "centre_eV": -4.8, "lower_mark_eV": -8.7, "upper_mark_eV": -2.2}}, "shares_within_0.3_eV_of_the_valence_band_top_percent": {"O 2p": 86, "Tl 6s": 12, "Tl 6p": 1, "F 2p": 1, "the rest": 1}, "shares_within_0.3_eV_of_the_conduction_band_bottom_percent": {"Tl 6p": 76, "O 2p": 3, "S 3p": 2, "F 2p": 1, "the rest": 17}, "shares_of_the_highest_filled_state_percent": {"O 2p": 72, "Tl 6s": 24, "Tl 6p": 1, "the rest": 2}, "shares_of_the_lowest_empty_state_percent": {"Tl 6p": 76, "S 3p": 3, "O 2p": 2, "the rest": 19}}, "ground_state": {"method": "r²SCAN", "program": "our DFT code", "energy_above_hull_meV_per_atom": 0, "magnetic_order": "none"}, "run_times": {"this_property": ["Our DFT code, r²SCAN single point with density of states (24 atoms, 75 k-points, 550-point k-mesh for the density of states): 36 s on 16 vCPUs (AMD EPYC)."]}}